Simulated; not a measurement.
{"material": "amorphous Hf₂Si₂O₅N₂", "defect": "Ge in place of Si", "method": "These results are calculated by density functional theory, in the hybrid HSE06 unless a key names another functional. The film is modelled by 6 periodic cells, with no surface, which were chosen from 12 for a low energy, a wide gap and few dangling bonds. First the learned potential PET-MAD-S 1.6 quenched them from the melt at about 70 K/ps, with springs to keep hot anions from pairing. r²SCAN then aged each by keeping whichever of over 100 local disturbances lowered it, and r²SCAN+rVV10 relaxed it to zero stress. Plain r²SCAN then relaxed its atoms once more. Each site is a random Si atom of a cell. The film only relaxes about the defect, and isn't melted or annealed with it, so an impurity that was there during growth may be bonded otherwise. Our plane-wave PAW DFT code relaxed each charge at fixed volume and spin, first in r²SCAN (500 eV) from distorted starts and from the neighbouring charges' structures, and then in HSE06 (450 eV) from the best of those, at Γ. Spin–orbit coupling and zero-point motion are left out. Charged cells have Kumagai and Oba's correction, and vertical levels that of Gake et al., both in our own code, with the film's dielectric constants from perturbation theory in r²SCAN, at Γ in one to three of its cells.", "known_error": "In our tests, mostly on vacancies, H and main-group guests in oxides and nitrides, a site's thermodynamic level in HSE06 moved by 0.05 eV in VASP at the same structures (root mean square), by 0.2 in a cell four times as large, and by 0.2 with 60% more starts, which moved a mean of six sites by 0.1. Most hardly moved, and a few by 1 eV or more. Those starts moved HSE06's vertical levels by 0.4 eV, and formation energies in both HSE06 and r²SCAN by 0.2, apart from two sites in Si₃N₄. Where we compared them, HSE06's gaps of such cells lay from about 1.5 eV under measured ones (SiO₂ and AlN) to about 1 over (Nb₂O₅), so whether a level near an edge is in a real film's gap isn't settled.", "check_against_measurements": "We found no measured level of an identified defect in an amorphous nitride. In HSE06, eleven vertical levels in amorphous oxides were 0.9 eV from measured absorption, photoemission and detrapping energies (root mean square), which misses our bar of 0.6, though an absorption also has the attraction that these leave out. The error in a change was 1.2 eV, against 2.1 for predicting none. HSE06's thermodynamic levels in two silicate glasses failed against redox potentials in melts: under 80% of pairs were in order, and changes were worse than predicting none. A melt compensates each charge and these cells don't, and the errors follow the defect's charge, by about 1 eV for each unit.", "definitions": "A level is the Fermi level at which two relaxed charges are equal in energy, whatever barrier lies between them. A vertical level keeps the atoms of its first charge, and has no attraction between electron and hole. Each method's edges are its own highest filled and lowest empty levels of the same cell with nothing added. They can be tail states, and they and the film's own traps can lie on the miscoordinated atoms that a fast quench leaves. U is the level at which a charge gains an electron less that at which it loses one. It is given only at sites where every carrier is on or beside the defect, and the spin on the Ge changes in both steps with no bond between anions made or broken, so its mean needn't be the difference of the mean levels. A carrier counts as spread if under about half of it lies in a sphere of 15 atoms' volume. So small a cell can't hold a shallow, hydrogen-like state. A state with no unpaired electron is spin-restricted. Each method has its own state of each charge, which is the lowest that it found, except that one with a spread carrier has to be 0.7 eV lower to count, and one with a carrier trapped elsewhere 0.5 eV. Charges that weren't tried can be lower, as the film itself can trap further carriers. A bond is any contact within 0.45 Å of the covalent radii's sum that no third atom bridges at over 80°. Formation energies have the Fermi level at the method's own valence edge, and exchange atoms with Ge and Si. They leave out what the glass itself gained, where undoing the defect shows a gain. If the Ge held all the change, its formal valence would be the charge plus 4. An atom's spin or share is that in its Voronoi cell.", "charges_tried": ["+1", "0", "−1", "−2"], "site": "4 of 6", "place_angstrom": [3.04, 9.82, 10.88], "bonds_of_the_Si_that_was_there_in_r2scan": "N at 1.66, O at 1.69, N at 1.69, N at 1.79 Å", "the_host_cells_atoms_by_number_of_bonds_in_r2scan": {"Hf": {"5": 7, "6": 10, "7": 2, "9": 1}, "N": {"3": 12, "4": 8}, "O": {"2": 21, "3": 29}, "Si": {"4": 19, "5": 1}}, "structure_before_relaxing_made_from_the_r2scan_host": {"lattice_angstrom": [[10.876, -0.064, -0.208], [-0.064, 11.077, -0.252], [-0.207, -0.256, 11.695]], "positions_angstrom": {"Hf1": [4.78, 10.76, 4.33], "Hf2": [4.6, 4.97, 7.13], "Hf3": [8.33, 6.34, 6.22], "Hf4": [5.16, 3.08, 9.85], "Hf5": [0.09, 10.51, 6.63], "Hf6": [8.18, 7.62, 2.85], "Hf7": [7.34, 10.61, 2.22], "Hf8": [6.65, -0.38, 10.93], "Hf9": [1.3, 1.28, 0.93], "Hf10": [2.22, 3.99, 10.44], "Hf11": [4.92, 8.63, 1.07], "Hf12": [3.78, 6.69, 9.64], "Hf13": [10.32, 2.46, 8.62], "Hf14": [0.69, 7.73, 10.58], "Hf15": [10.52, 0.1, 3.29], "Hf16": [7.01, 2.77, 0.82], "Hf17": [1.5, 6.82, 6.31], "Hf18": [8.03, 11.08, 7.68], "Hf19": [4.77, 5.28, 1.6], "Hf20": [4.99, 7.99, 6.64], "N21": [1.23, 8.74, 6.93], "N22": [5.94, 4.15, 11.49], "N23": [5.22, 6.91, -0.14], "N24": [10.38, 5.94, 6.03], "N25": [1.42, 2.44, 9.31], "N26": [2.34, 0.2, 10.92], "N27": [2.92, 3.88, 3.04], "N28": [2.6, 6.42, 4.58], "N29": [2.5, 8.68, 9.62], "N30": [9.64, 3.83, 10.02], "N31": [3.97, 4.68, 9.17], "N32": [8.99, 10.16, 6.06], "N33": [3.35, 6.75, 7.4], "N34": [7.63, 6.15, 10.36], "N35": [4.21, 8.77, 4.86], "N36": [0.73, 7.76, 0.91], "N37": [2.93, 9.2, 0.6], "N38": [7.1, 5.98, 1.68], "N39": [9.95, 5.52, 0.33], "N40": [0.99, 3.45, 0.55], "O41": [4.41, 1.54, 3.95], "O42": [8.0, 5.79, 4.16], "O43": [3.06, 1.56, 1.74], "O44": [8.05, 7.36, 7.91], "O45": [10.43, 0.84, 11.08], "O46": [8.97, 2.98, 0.71], "O47": [1.92, 6.05, 10.22], "O48": [5.91, 6.26, 6.28], "O49": [10.16, 6.56, 9.58], "O50": [6.83, 10.48, 4.31], "O51": [2.95, 5.06, 0.72], "O52": [0.26, 1.72, 2.59], "O53": [1.83, -0.13, 8.32], "O54": [3.73, 4.13, 5.65], "O55": [3.91, 1.2, 8.81], "O56": [4.19, 7.27, 2.45], "O57": [6.6, 0.81, 1.16], "O58": [8.64, 1.17, 3.49], "O59": [5.48, 5.11, 3.51], "O60": [5.2, 10.19, 2.43], "O61": [0.64, 0.15, 5.17], "O62": [4.99, 0.52, 6.43], "O63": [2.11, 8.69, 3.16], "O64": [3.95, 9.69, 7.68], "O65": [9.67, 3.47, 4.57], "O66": [7.55, 3.47, 2.97], "O67": [4.72, 9.78, 11.01], "O68": [9.97, 7.06, 2.67], "O69": [0.77, 10.41, 1.72], "O70": [10.16, 0.51, 8.09], "O71": [6.14, -0.03, 8.81], "O72": [5.58, 7.3, 8.75], "O73": [7.81, 8.03, 4.84], "O74": [7.32, 2.53, 5.41], "O75": [7.0, 8.71, 1.55], "O76": [5.14, 3.16, 1.84], "O77": [10.6, 3.35, 6.96], "O78": [6.58, 9.43, 6.66], "O79": [10.43, 9.32, 10.37], "O80": [1.26, 4.31, 5.27], "O81": [3.6, 2.69, 10.92], "O82": [8.03, 4.54, 6.93], "O83": [9.02, 9.62, 2.91], "O84": [6.49, 1.7, 10.66], "O85": [7.12, 8.82, 10.09], "O86": [5.87, 3.34, 7.69], "O87": [8.47, -0.17, 9.84], "O88": [0.91, 5.44, 2.44], "O89": [8.6, 10.68, 0.28], "O90": [8.11, 2.01, 7.83], "Si91": [10.18, 3.81, 0.02], "Si92": [-0.07, 6.49, 1.67], "Si93": [9.51, 10.56, 10.77], "Si94": [2.67, 4.69, 4.55], "Si95": [1.86, 4.35, 1.74], "Si96": [8.36, 2.63, 4.15], "Si97": [4.78, 0.11, 7.95], "Si98": [7.03, 5.05, 3.13], "Si99": [7.62, 9.53, 5.4], "Si100": [2.33, 9.36, 8.07], "Si101": [9.25, 5.5, 10.38], "Si102": [1.62, 9.0, 1.64], "Si103": [3.32, 7.76, 3.81], "Si104": [7.16, 7.45, 9.27], "Si105": [10.62, 4.28, 5.64], "Si106": [7.31, 3.11, 6.94], "Si107": [6.72, 6.01, -0.08], "Si108": [2.34, 1.04, 9.47], "Si109": [3.94, 2.45, 2.72], "Ge110": [3.04, 9.82, 10.88]}}, "gap_in_hse06_ev": 4.31, "gap_in_r2scan_ev": 3.32, "levels": [{"charges": "+1/0", "above_valence_edge_in_hse06_ev": 0.86, "below_conduction_edge_in_hse06_ev": 3.45, "above_valence_edge_in_r2scan_ev": 0.28, "notes_on_hse06": ["Here the spin changes on the atoms beside the Ge, and hardly on the Ge itself."]}, {"charges": "0/−1", "above_valence_edge_in_hse06_ev": 3.82, "below_conduction_edge_in_hse06_ev": 0.49, "above_valence_edge_in_r2scan_ev": 2.99}, {"charges": "−1/−2", "above_valence_edge_in_hse06_ev": 2.78, "below_conduction_edge_in_hse06_ev": 1.53, "above_valence_edge_in_r2scan_ev": 2.08}, {"charges": "0/−2", "above_valence_edge_in_hse06_ev": 3.3, "below_conduction_edge_in_hse06_ev": 1.01, "above_valence_edge_in_r2scan_ev": 2.54}], "vertical_levels": [{"from_charge": "+1", "to_charge": "0", "above_valence_edge_in_hse06_ev": 2.27, "below_conduction_edge_in_hse06_ev": 2.04}, {"from_charge": "0", "to_charge": "+1", "above_valence_edge_in_hse06_ev": -0.38, "below_conduction_edge_in_hse06_ev": 4.69, "notes_on_hse06": ["Here it lies within the valence band."]}, {"from_charge": "−1", "to_charge": "0", "above_valence_edge_in_hse06_ev": 1.53, "below_conduction_edge_in_hse06_ev": 2.78}, {"from_charge": "−1", "to_charge": "−2", "above_valence_edge_in_hse06_ev": 4.18, "below_conduction_edge_in_hse06_ev": 0.13}, {"from_charge": "−2", "to_charge": "−1", "above_valence_edge_in_hse06_ev": 1.06, "below_conduction_edge_in_hse06_ev": 3.25}], "u_by_charge_in_hse06_ev": {"−1": -1.04}, "states_in_hse06": [{"charge": "+1", "unpaired_electrons": 1, "carriers": "on or beside the defect", "lowest_of_the_charges_tried_at_fermi_levels": "below 0.86 eV", "formation_energy_in_r2scan_ev": 2.79, "correction_included_in_hse06_ev": 0.2, "bonds_of_the_added_Ge": "N at 1.76, O at 1.80, N at 1.81, N at 1.85 Å", "atoms_with_most_spin": [{"atom": "N26", "spin": 0.84, "from_the_added_atom_angstrom": 1.8, "bonds": "Si at 1.76, Ge at 1.81, Hf at 2.47 Å"}], "other_minima": [{"uncorrected_energy_over_this_in_hse06_ev": 0.69, "unpaired_electrons": 1}], "unpaired_electrons_tried_in_either_method": [1], "starts": {"HSE06": 3, "r²SCAN": 9}, "largest_force_ev_per_angstrom": 0.011, "relaxed_positions_of_atoms_that_moved_over_0.15_angstrom": {"Hf3": [8.39, 6.18, 6.18], "Hf5": [0.07, 10.51, 6.8], "Hf9": [1.22, 1.41, 1.21], "Hf10": [2.11, 4.05, 10.33], "Hf13": [10.17, 2.47, 8.54], "Hf15": [10.55, 0.08, 3.47], "Hf18": [8.02, 10.82, 7.91], "N22": [5.95, 4.17, 11.31], "N25": [1.28, 2.5, 9.26], "N26": [2.34, 0.34, 10.98], "N32": [9.0, 10.08, 6.2], "N34": [7.63, 6.33, 10.37], "N36": [0.7, 7.94, 0.81], "N37": [3.05, 9.3, 0.85], "O44": [8.04, 7.2, 7.8], "O45": [10.49, 0.63, 11.44], "O51": [3.07, 4.94, 0.56], "O52": [0.3, 1.78, 2.87], "O53": [1.84, -0.08, 8.51], "O55": [3.9, 1.27, 8.64], "O57": [6.83, 0.89, 1.2], "O61": [0.65, 0.13, 5.34], "O63": [2.02, 8.58, 3.21], "O67": [4.92, 9.7, 11.1], "O69": [0.82, 10.48, 1.9], "O70": [10.12, 0.46, 8.26], "O75": [7.03, 8.62, 1.68], "O77": [10.63, 3.2, 6.84], "O79": [10.33, 9.34, 10.14], "O80": [1.18, 4.13, 4.99], "O81": [3.4, 2.48, 10.6], "O84": [6.27, 1.69, 10.73], "O85": [7.45, 9.13, 9.47], "O87": [8.48, 0.28, 10.08], "O88": [1.12, 5.65, 2.26], "O89": [8.53, 10.37, 0.24], "O90": [8.04, 1.84, 7.79], "Si92": [0.0, 6.61, 1.57], "Si104": [7.21, 7.55, 9.15], "Si108": [2.44, 1.31, 9.51]}}, {"charge": "0", "unpaired_electrons": 0, "lowest_of_the_charges_tried_at_fermi_levels": "above 0.86 eV and below 3.30 eV", "formation_energy_in_r2scan_ev": 3.07, "bonds_of_the_added_Ge": "N at 1.74, N at 1.78, O at 1.82, N at 1.89 Å", "unpaired_electrons_tried_in_either_method": [0], "starts": {"HSE06": 1, "r²SCAN": 9}, "largest_force_ev_per_angstrom": 0.009}, {"charge": "−1", "unpaired_electrons": 1, "carriers": "on or beside the defect", "formation_energy_in_r2scan_ev": 6.06, "correction_included_in_hse06_ev": 0.05, "bonds_of_the_added_Ge": "N at 1.83, N at 1.83, N at 1.97 Å", "atoms_with_most_spin": [{"atom": "Ge110", "spin": 0.44}, {"atom": "N26", "spin": 0.19, "from_the_added_atom_angstrom": 1.8, "bonds": "Si at 1.73, Ge at 1.83, Hf at 2.13 Å"}, {"atom": "O67", "spin": 0.12, "from_the_added_atom_angstrom": 2.4, "bonds": "Hf at 1.95, Hf at 1.97 Å"}], "unpaired_electrons_tried_in_either_method": [1], "starts": {"HSE06": 1, "r²SCAN": 14}, "largest_force_ev_per_angstrom": 0.028, "relaxed_positions_of_atoms_that_moved_over_0.15_angstrom": {"Hf3": [8.35, 6.16, 6.17], "Hf4": [5.08, 2.95, 9.64], "Hf5": [0.07, 10.61, 6.78], "Hf6": [8.49, 7.75, 3.1], "Hf7": [7.48, 10.55, 2.2], "Hf10": [2.12, 4.06, 10.3], "Hf11": [5.08, 8.56, 1.11], "Hf13": [10.17, 2.58, 8.5], "Hf14": [0.69, 7.88, 10.57], "Hf15": [10.68, 0.29, 3.27], "Hf16": [7.01, 3.0, 0.7], "Hf18": [8.12, 10.86, 8.11], "N22": [6.24, 4.06, 10.83], "N23": [5.17, 6.73, -0.1], "N25": [1.25, 2.53, 9.2], "N26": [1.89, 0.31, 10.93], "N27": [3.02, 3.95, 2.95], "N30": [9.68, 4.04, 9.93], "N32": [8.96, 10.15, 6.38], "N34": [7.66, 6.43, 10.4], "N36": [0.79, 7.99, 0.91], "N37": [3.15, 9.26, 0.68], "N38": [6.95, 5.38, 1.41], "N39": [10.05, 5.71, 0.26], "O43": [3.11, 1.65, 1.62], "O44": [8.05, 7.14, 7.81], "O45": [10.04, 0.25, 12.53], "O46": [9.0, 3.13, 0.58], "O49": [10.18, 6.75, 9.5], "O50": [6.94, 10.36, 4.37], "O51": [3.08, 4.83, 0.54], "O52": [0.62, 1.96, 2.88], "O54": [3.58, 4.07, 5.66], "O55": [3.84, 1.19, 8.67], "O57": [7.05, 0.94, 1.2], "O60": [5.41, 10.26, 2.36], "O61": [0.51, 0.23, 5.29], "O67": [5.33, 9.31, 11.18], "O68": [10.17, 6.98, 2.72], "O69": [1.18, 10.56, 2.0], "O70": [10.15, 0.55, 8.34], "O72": [5.6, 7.45, 8.82], "O73": [8.08, 8.03, 5.06], "O74": [7.32, 2.36, 5.42], "O75": [7.02, 8.4, 1.98], "O77": [10.62, 3.19, 6.75], "O80": [1.16, 4.18, 4.95], "O81": [3.33, 2.48, 10.57], "O82": [8.01, 4.36, 6.9], "O83": [9.21, 9.65, 2.94], "O84": [5.95, 1.58, 10.87], "O85": [7.55, 9.18, 9.33], "O86": [5.78, 3.25, 7.59], "O87": [8.55, 0.29, 10.37], "O88": [1.17, 5.58, 2.22], "O89": [8.23, 9.97, 0.26], "O90": [8.03, 1.9, 7.92], "Si91": [10.18, 4.01, -0.06], "Si92": [0.09, 6.63, 1.6], "Si93": [9.31, 10.37, 11.18], "Si95": [1.94, 4.33, 1.61], "Si99": [7.66, 9.51, 5.59], "Si101": [9.27, 5.71, 10.32], "Si102": [1.81, 9.1, 1.7], "Si104": [7.22, 7.58, 9.14], "Si105": [10.64, 4.21, 5.51], "Si106": [7.27, 2.94, 6.95], "Si107": [6.68, 5.88, -0.28], "Si108": [2.34, 1.27, 9.57], "Ge110": [3.07, 10.06, 10.88]}}, {"charge": "−2", "unpaired_electrons": 0, "carriers": "on or beside the defect", "lowest_of_the_charges_tried_at_fermi_levels": "above 3.30 eV", "formation_energy_in_r2scan_ev": 8.14, "correction_included_in_hse06_ev": 0.38, "bonds_of_the_added_Ge": "N at 1.88, N at 1.90, O at 2.11, Hf at 3.03 Å", "unpaired_electrons_tried_in_either_method": [0, 2], "starts": {"HSE06": 2, "r²SCAN": 30}, "largest_force_ev_per_angstrom": 0.015, "relaxed_positions_of_atoms_that_moved_over_0.15_angstrom": {"Hf1": [4.94, 10.73, 4.31], "Hf3": [8.33, 6.18, 6.19], "Hf4": [5.09, 2.96, 9.63], "Hf5": [0.07, 10.62, 6.86], "Hf6": [8.52, 7.79, 3.12], "Hf7": [7.5, 10.61, 2.23], "Hf8": [6.5, -0.29, 11.07], "Hf9": [1.17, 1.39, 1.03], "Hf10": [2.17, 4.04, 10.3], "Hf11": [5.11, 8.57, 1.11], "Hf13": [10.17, 2.59, 8.56], "Hf14": [0.72, 7.92, 10.55], "Hf15": [10.7, 0.31, 3.36], "Hf16": [7.02, 3.05, 0.68], "Hf18": [8.09, 10.87, 8.16], "N22": [6.2, 4.11, 10.83], "N23": [5.12, 6.72, -0.07], "N25": [1.24, 2.49, 9.28], "N26": [1.99, 0.33, 11.07], "N29": [2.42, 8.5, 9.55], "N30": [9.66, 4.08, 9.95], "N32": [8.97, 10.16, 6.43], "N34": [7.66, 6.46, 10.42], "N36": [1.02, 8.01, 0.9], "N37": [3.31, 9.58, 0.9], "N38": [6.94, 5.4, 1.4], "N39": [10.12, 5.8, 0.24], "O42": [8.02, 5.87, 3.99], "O44": [8.03, 7.13, 7.83], "O45": [9.99, 0.33, 12.49], "O46": [9.01, 3.24, 0.62], "O49": [10.18, 6.79, 9.46], "O50": [6.97, 10.4, 4.42], "O51": [3.07, 4.83, 0.57], "O52": [0.63, 1.96, 2.92], "O53": [1.77, -0.12, 8.5], "O57": [7.04, 1.0, 1.22], "O60": [5.49, 10.32, 2.4], "O61": [0.52, 0.3, 5.39], "O67": [5.49, 9.12, 11.17], "O68": [10.23, 7.11, 2.65], "O69": [1.08, 10.57, 2.03], "O70": [10.13, 0.56, 8.41], "O72": [5.59, 7.44, 8.82], "O73": [8.1, 8.05, 5.09], "O74": [7.31, 2.37, 5.43], "O75": [7.04, 8.42, 2.05], "O77": [10.64, 3.24, 6.82], "O79": [10.3, 9.42, 10.46], "O80": [1.17, 4.19, 4.99], "O81": [3.39, 2.49, 10.63], "O82": [8.01, 4.37, 6.9], "O83": [9.23, 9.71, 3.0], "O84": [6.12, 1.68, 10.79], "O85": [7.57, 9.18, 9.33], "O86": [5.78, 3.25, 7.59], "O87": [8.49, 0.29, 10.39], "O88": [1.16, 5.59, 2.26], "O89": [8.22, 10.0, 0.31], "O90": [8.03, 1.92, 7.94], "Si91": [10.19, 4.08, -0.04], "Si92": [0.19, 6.71, 1.58], "Si93": [9.27, 10.39, 11.18], "Si99": [7.67, 9.53, 5.63], "Si101": [9.28, 5.77, 10.32], "Si102": [1.91, 9.2, 1.74], "Si104": [7.21, 7.6, 9.16], "Si106": [7.27, 2.95, 6.96], "Si107": [6.65, 5.93, -0.28], "Si108": [2.32, 1.21, 9.65], "Ge110": [3.53, 10.93, 11.67]}}]}